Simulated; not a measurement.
{"step": "MoCl4* → MoCl3* + Cl*", "covered_by": "Al*, 16 in the cell, or 14.3 a nm²", "face": "Mo(110)", "about": "Part of a network of reactions for the thermal atomic layer deposition of Mo on itself. The slab was cut from the crystal at rev-vdW-DF2's lattice (a = 3.149 Å), and is 6.7 Å thick, with its lowest 50% of atoms held. In rev-vdW-DF2's tests of this slab with Cl, CO and an adatom, a finer k-mesh than the energies' moved an energy of adsorption by up to 0.03 eV (1.5%), a wider cell (where the site was the same) by 0.02 eV (0.8%), and more held layers by 0.02 eV (0.9%), where the percentages are of those energies' mean size. ", "method": "Plane-wave PAW DFT in our DFT code. rev-vdW-DF2 made the structures and vibrations, from starts that learned potentials proposed, and r²SCAN+rVV10, optB88-vdW and RPBE are single points on those structures. optB88-vdW is close kin to rev-vdW-DF2, so their agreement shows little. RPBE has no dispersion, so it binds large fragments too weakly, to the slab and to each other. A star marks what is adsorbed. Energies are electronic, with no zero-point energy unless they say so. PET-MAD ran with D3 dispersion. The slab is Mo64, with its lowest 32 atoms held, in a cell of 1.12 nm² by 25 Å, with a dipole correction. Its k-mesh is 2×2 shifted for structures and 3×3 for energies, which are extrapolated from a Gaussian smearing of 0.2 eV. Each energy had a search for lower electronic states. rev-vdW-DF2's also tested for a magnet, and the other methods have spin only where it found one. In a bond or a structure the slab's atoms are marked (s) and the layer's (l), and z is from the slab's highest atom under the layer alone. Atoms count as bonded within 1.22 times the sum of their covalent radii plus 0.1 Å, and hollows of different stacking aren't told apart. Wavenumbers are with the slab held still, so by the reduced mass the stretch of a bond to one of its atoms is too low, by up to about half where that atom is much the lighter. The layer is held still too, so the stretch of a heavy atom's bond to one of its light atoms can be several times too low. The layer serves as the surface. Its atoms stay near their places in the lowest arrangement found in which all touch the slab, and none of the slab's moves by over about 1.8 Å. Each energy is taken against that layer alone. Whatever the equation names is added to the whole layer. Whether such a layer would form, or last at a process's temperature, isn't tested here. Each reactant and product is at its lowest found, in a cell of its own with the whole layer.", "the_layer_alone_in_rev-vdW-DF2": {"copies_by_their_bonds": {"Al to 3 Mo": 16}, "contacts_of_bonding_length_between_copies": {"Al–Al": 48}}, "search": "The learned potential PET-MAD began 18 scans and 40 guesses with the bonds half made, and refined the lowest. DFT tried 3 of its lowest paths, and a lower one may exist. Moves between sites are taken to be faster than the step.", "known_errors": ["Against 15 barriers of small molecules on Ru, Rh, Ir and NiAl, derived from measurements (three are those of functionals that match molecular beams, one of them RPBE), the mean absolute error was 0.41 eV (46% of the mean size) in rev-vdW-DF2, 0.50 (55%) in r²SCAN+rVV10, 0.35 (39%) in optB88-vdW and 0.16 (18%) in RPBE. On average rev-vdW-DF2 put the 7 from the gas 0.56 eV (77%) too low, the 5 splittings on the surface 0.29 eV (31%) too low and the 3 recombinations 0.28 eV (22%) too high. In rev-vdW-DF2, 29 differences between them of over 0.2 eV (0.87 on average) were 58% off, and 86% had the right sign. So rev-vdW-DF2 missed our pass mark (0.2 eV and 25%, with differences under 50% off and 85% right in sign). RPBE met it. Trends between faces are barely tested. No measured case had a halogen, a precursor or a large ligand, or was on Mo or a silicide.", "In all 26 whole reactions that were checked against tabulated enthalpies (of metal halides, carbonyls and RuO₄), all four methods put the way from the gaseous precursor to the film too far uphill, by a mean 1.6 to 1.9 eV a molecule (47% to 57% of the mean size). Their spread doesn't show this error, and how it's shared among the steps is unknown.", "That check is of clean faces. Among spectators only two values were checked, water's binding among O on Ru and CO's barrier to burning among O on Rh (with 0.44 of a layer, against the measured 0.5), and the mean absolute error was 0.18 eV (20% of the mean size) in rev-vdW-DF2, 0.33 (37%) in r²SCAN+rVV10, 0.18 (21%) in optB88-vdW and 0.27 (30%) in RPBE. These are too few for a pass.", "A lower arrangement may exist. A fragment that is no step's reactant has seldom had such a start.", "Of 161 random states and tops on covered faces, a search twice as long from another seed found one lower by over 0.1 eV for 29 (18%), by 1.12 eV at most, and only a higher one for 25. It found one for 1 of the 2 that had none.", "In 14 random cases with no spin in the narrower cells, VASP's r²SCAN+rVV10 gave the saddles' heights over their two ends within 0.008 eV of this program's on average (1.0% of their mean size), and 0.04 eV at worst."], "outcome": "The top is a saddle that was converged on DFT's forces, with a negative curvature along its mode. DFT relaxations from its two sides gave the structures before and after it. Those could stop at 0.05 eV/Å, so either may be a shelf and no true minimum.", "top_above_the_reactants_eV": {"covered": {"rev-vdW-DF2": 0.43, "r²SCAN+rVV10": 0.57, "optB88-vdW": 0.42, "RPBE": 0.42, "range": "0.15 eV, 33% of their mean size (0.15 eV without RPBE)"}, "clean": {"rev-vdW-DF2": 0.17, "r²SCAN+rVV10": 0.18, "optB88-vdW": 0.17, "RPBE": 0.16}}, "top_above_the_free_molecule_eV": {"covered": {"rev-vdW-DF2": -3.17, "r²SCAN+rVV10": -3.21, "optB88-vdW": -3.14, "RPBE": -1.54, "range": "1.67 eV, 60% of their mean size (0.07 eV without RPBE)", "signs": "agree"}, "clean": {"rev-vdW-DF2": -5.58, "r²SCAN+rVV10": -5.73, "optB88-vdW": -5.47, "RPBE": -3.43}}, "rise_of_the_top_from_the_clean_face_eV": {"rev-vdW-DF2": 2.41, "r²SCAN+rVV10": 2.52, "optB88-vdW": 2.34, "RPBE": 1.89, "range": "0.63 eV, 28% of their mean size (0.18 eV without RPBE)", "signs": "agree"}, "rates": {"about": "By transition-state theory, at kT/h over the highest in free energy of the top and the two sides, with no tunnelling, diffusion or count of equivalent paths. Where two fragments meet, a constant is per site, and is to be multiplied by both coverages. The adsorbate's atoms vibrate harmonically on a rigid slab, with imaginary modes and those under 50 cm⁻¹ raised to that, which understates the entropy of what is loosely bound. They leave out the layer's own vibrations and the entropy of its arrangements. The products apart have no energy here, so no rise to them is counted.", "°C": [200, 300, 400], "forward": {"rev-vdW-DF2_zero_point_change_to_the_top_eV": -0.02, "rev-vdW-DF2_prefactor_over_the_top_at_300_°C_per_s": "7.7e+12", "log10_rate_constant_per_s": {"rev-vdW-DF2": [8.5, 9.3, 9.8], "r²SCAN+rVV10": [7.0, 8.1, 8.8], "optB88-vdW": [8.6, 9.4, 9.9], "RPBE": [8.6, 9.4, 9.9], "range": [1.6, 1.3, 1.1], "range_without_RPBE": [1.6, 1.3, 1.1]}}, "from_the_gas": {"about": "Of an ideal gas that is trapped at every collision, and then either leaves or takes this step, on 15 sites a nm².", "collisions_per_site_and_s_at_10_Pa": [5200.0, 4800.0, 4400.0], "log10_chance_per_collision": {"rev-vdW-DF2": [0.0, 0.0, 0.0], "r²SCAN+rVV10": [0.0, 0.0, 0.0], "optB88-vdW": [0.0, 0.0, 0.0], "RPBE": [0.0, 0.0, 0.0], "range": [0.0, 0.0, 0.0], "range_without_RPBE": [0.0, 0.0, 0.0]}}}, "in_rev-vdW-DF2": {"apart": {"MoCl4*": "Mo to 4 Al; Cl to 1 Al (×4)"}, "along_the_path": {"before": {"eV_against_the_top_on_the_structures_mesh": -0.43, "parting_Mo1–Cl2_Å": 2.42, "bonded": "Mo to 4 Al; Cl to 1 Al (×4)"}, "top": {"eV_against_the_top_on_the_structures_mesh": 0.0, "parting_Mo1–Cl2_Å": 3.57, "bonded": "Mo to 4 Al; Cl to 1 Al (×3); Cl to 2 Al"}, "after": {"eV_against_the_top_on_the_structures_mesh": -0.47, "parting_Mo1–Cl2_Å": 3.96, "bonded": "Mo to 4 Al; Cl to 2 Al; Cl to 1 Al (×3)"}}, "at_the_top": {"bonds_to_the_slab_Å": {"Mo1–Al(l)": [2.51, 2.62, 2.78, 2.83], "Cl2–Al(l)": [2.25], "Cl3–Al(l)": [2.36], "Cl4–Al(l)": [2.54], "Cl5–Al(l)": [2.65, 2.76]}, "own_bonds_Å": {"Mo1–Cl3": 2.5, "Mo1–Cl4": 2.39, "Mo1–Cl5": 2.5}, "bader_charge_e": -3.4, "bader_charges_e": {"Mo1": -0.49, "Cl2": -0.81, "Cl3": -0.74, "Cl4": -0.67, "Cl5": -0.68}, "work_function_eV": {"the_layer_alone": 4.59, "with_it": 4.79}, "wavenumbers_cm-1": "56i 47 52 68 73 92 99 116 145 176 188 221 250 266 308", "structure_Å": "Mo1 0.00 0.00 4.10; Cl2 -0.56 -3.52 4.32; Cl3 -2.30 0.89 4.52; Cl4 2.03 -1.06 4.78; Cl5 0.44 2.42 4.50; Al(l) 1.69 -1.37 2.28; Al(l) 1.02 1.16 2.12; Al(l) -1.75 1.09 2.23; Al(l) -1.00 -1.44 2.16; Al(l) 0.01 -4.06 2.21; Al(l) 0.10 3.76 2.24"}}, "notes": ["Past the top further bonds part, to give MoCl2* + 2 Cl*, so the path doesn't end at the equation's products.", "Where a top lies below the reactants or the products, the barrier is only the rise to the higher of those."], "doubts": ["Some of these results are doubtful; see the notes after them."], "notes_on_the_results": {"doubts": ["On PET-MAD 29 of 112 starts of MoCl4* broke up, so it may split as it lands. Its state is only the lowest that stayed whole.", "In rev-vdW-DF2 4 of 5 starts of MoCl4* on the clean face didn't stay as they were. The lowest of those became MoCl2* + 2 Cl*, 0.98 eV below the given state, which may be short-lived.", "On PET-MAD 63 of 64 starts of MoCl4* on the clean face broke up, so it may split as it lands. Its state is only the lowest that stayed whole."]}, "run_times": ["a search for a fragment's layers with the learned potential PET-MAD (82 atoms): 610 s on 16 vCPUs (AMD EPYC).", "anneals by molecular dynamics, and relaxations with a learned potential, and not DFT (80 atoms): 119 s on one shared H100.", "relaxations with a learned potential, and not DFT (80 atoms): 1 s on one shared H100.", "rev-vdW-DF2 relaxation of a slab in our DFT code, 3 runs (80 atoms): 33 to 50 s each on 16 vCPUs (AMD EPYC).", "rev-vdW-DF2 single point on a slab in our DFT code, with a search for lower electronic states, 4 runs (80 to 85 atoms): 21 to 493 s each on 16 vCPUs (AMD EPYC).", "a search for a fragment's poses with the learned potential PET-MAD (85 atoms): 945 s on 16 vCPUs (Intel Xeon).", "a search for a step's saddles with the learned potential PET-MAD (85 atoms): 1,088 s on 16 vCPUs (AMD EPYC).", "rev-vdW-DF2 search for a saddle and its ends in our DFT code, with the learned potential PET-MAD choosing the steps (85 atoms): 1,915 s on 16 vCPUs (AMD EPYC).", "r²SCAN+rVV10 single point on a slab in our DFT code, with a search for lower electronic states, 2 runs (80 to 85 atoms): 193 to 267 s each on 16 vCPUs (AMD EPYC, Intel Xeon).", "optB88-vdW single point on a slab in our DFT code, with a search for lower electronic states, 2 runs (80 to 85 atoms): 53 to 186 s each on 16 vCPUs (AMD EPYC, Intel Xeon).", "RPBE single point on a slab in our DFT code, with a search for lower electronic states, 2 runs (80 to 85 atoms): 50 to 138 s each on 16 vCPUs (AMD EPYC, Intel Xeon).", "rev-vdW-DF2 force constants of an adsorbate by finite differences in our DFT code (85 atoms): 599 s on 16 vCPUs (Intel Xeon)."]}